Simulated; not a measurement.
{"formula": "ScSb", "space_group": "Fm-3m", "property": "electron–phonon coupling and superconductivity", "method": {"name": "Harmonic phonons and their coupling to the electrons by linear response in PBEsol, with spin–orbit coupling, and then the isotropic Eliashberg equations, with an assumed μ* of 0.13, the conventional value (arXiv:cond-mat/9604124), which we take at the phonons' root mean square energy", "program": "dft", "known_error": "In our tests on 11 heavy superconductors it gave 0.4 to 3.4 times the measured transition temperatures, and typically 0.8 times."}, "notes": ["The mesh of phonons stands for a supercell 16 Å wide. The electrons' smearing of 0.4 eV, with which the phonons were calculated, can hide a weak charge-density wave. For the sums over the Fermi surface, the phonons and their coupling were interpolated onto a much denser mesh.", "A transition temperature of zero means that none was found down to 0.1 K.", "It's in PBEsol since we don't run r²SCAN's linear response with spin–orbit coupling."], "caution": "Some of these results are doubtful; see the notes after them.", "values": {"electron_phonon_coupling_lambda": 0.12, "lambda_by_the_element_that_moves": {"Sc": 0.07, "Sb": 0.05}, "three_lowest_branches_share_of_lambda_percent": 38, "most_strongly_coupled_share_of_the_zone_that_gives_half_of_lambda_percent": 12, "superconducting_temperature_K": 0.0, "superconducting_temperature_at_other_mu_star_K": {"0.10": 0, "0.16": 0}, "superconducting_temperature_anisotropic_K": 0.0, "sommerfeld_coefficient_with_phonon_enhancement_mJ_per_K2_per_mol_of_formula_units": 0.98, "states_of_both_spins_at_fermi_level_per_eV_per_atom": 0.19, "plasma_energy_eV": 3.0, "root_mean_square_fermi_speed_1e6_m_per_s": 0.67, "coupling_weighted_logarithmic_mean_phonon_energy_meV": 17, "coupling_weighted_root_mean_square_phonon_energy_meV": 22, "lambda_times_mean_square_phonon_energy_meV2": 56, "phonon_energy_below_which_half_of_lambda_lies_meV": 26, "highest_phonon_energy_meV": 30}, "structure": {"cell": {"a": 5.859}, "sites": [["Sc", "4a", 0, 0, 0], ["Sb", "4b", 0.5, 0.5, 0.5]], "relaxed_in": "r²SCAN+rVV10", "starting_structure": "a measured one from the Crystallography Open Database"}, "ground_state": {"method": "r²SCAN+rVV10", "program": "dft", "energy_above_hull_meV_per_atom": 0, "magnetic_order": "none"}, "notes_on_the_results": {"notes": ["The values aren't for the structure given, but for the one to which it relaxes again in PBEsol without dispersion forces or spin–orbit coupling, where its volume is 2.8% smaller.", "With an eighth of the points on the mesh for the Fermi surface, λ comes out within 1%. The full mesh's density of states is within 3% of the converged one. The phonons' own mesh wasn't refined."]}, "run_times": {"this_property": ["PBEsol single point (2 atoms, 6×6×6 k-mesh): 2 s on 4 vCPUs (AMD EPYC).", "PBEsol relaxation, 2 runs (2 atoms): 6 s (12×12×12 k-mesh, 5 steps) and 6 s (16×16×16 k-mesh, 4 steps) on 4 vCPUs (AMD EPYC).", "PBEsol+SOC DFPT electron–phonon coupling with its ground state, Boltzmann resistivity and Eliashberg equations (2 atoms, 12×12×12 k-mesh, 4×4×4 q-mesh, 28×28×28 fine k- and q-mesh): 1.9 min on 60 vCPUs (AMD EPYC).", "Together these used 1.9 vCPU-hours."]}}